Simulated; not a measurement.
{"formula": "PtS2O6F2", "space_group": "P-3", "property": "refractive index and optical absorption", "method": {"name": "r²SCAN+rVV10 by independent particles, moved to HSE06's gap, without excitons, local fields, phonons or spin–orbit coupling", "program": "dft", "known_error": "We have no test on magnets, and in our tests on 54 other crystals with direct gaps over 1.2 eV, it missed the refractive index measured below the gap by 3% on average."}, "notes": ["In a magnet one shift for all transitions is crude, and those within an ion's own shell, which colour many such crystals, are missing. Local fields would lower the index and the absorption most for light polarised perpendicular to its layers. In our tests on four layered semiconductors, that index less the one within the layers was 0.2 to 0.6 too high, so a large birefringence may be half the real one, and a small one many times too small or of the wrong sign. If p, d or f levels of Pt form a band edge, spin–orbit coupling mixes them, which can brighten a weak or forbidden transition, though not one that parity forbids.", "Spin–orbit coupling, which is left out, may change the gap and this spectrum.", "The onsets share the error of HSE06's gap. In our one test on a magnet of a 4d or 5d metal HSE06's gap was about 2 eV wider than the measured one, and in 44 magnetic insulators of 3d metals it missed by 0.7 eV on average.", "Coordinates of k are in the reciprocal axes of the conventional cell.", "The remaining notes are on the crystal's structure and ground state.", "Without a U, the gap in r²SCAN+rVV10 of a compound with moments on an open d shell can be several times too narrow.", "With spin–orbit coupling a gap in r²SCAN+rVV10 is usually too narrow, so it needn't be nearer the real one than the gap without.", "The magnetic orders were compared without spin–orbit coupling, which is strong on Pt, and can change which is lowest.", "r²SCAN+rVV10 can choose the wrong magnetic order, or give one to a crystal that really has none."], "caution": "The crystal's structure or ground state is in some doubt; see the notes after the results.", "structure": {"cell": {"a": 4.989, "c": 6.981}, "sites": [["Pt", "1a", 0, 0, 0], ["S", "2d", "1/3", "2/3", 0.24], ["O", "6g", 0.0506, 0.3833, 0.1914], ["F", "2d", "1/3", "2/3", 0.4634]], "relaxed_in": "r²SCAN+rVV10", "starting_structure": "a calculated one from the Alexandria database"}, "values": {"refractive_index_at_long_wavelengths": 1.66, "electronic_permittivity": 2.76, "refractive_index_at_589_nm": 1.68, "refractive_index_at_589_nm_by_polarisation": {"across c": 1.71, "along c": 1.63}, "birefringence_at_long_wavelengths": 0.076, "birefringence_at_589_nm": 0.082, "abbe_number": 46, "onset_of_direct_absorption_at_1_per_μm_eV": 4.27, "onset_above_band_gap_eV": 0.91, "onset_of_direct_absorption_at_10_per_μm_eV": 4.55, "direct_absorption_at_589_nm_per_μm": 0, "efficiency_of_an_ideal_solar_cell_0.5_μm_thick_by_direct_absorption_percent": 0.0}, "ground_state": {"method": "r²SCAN+rVV10", "program": "dft", "energy_above_hull_meV_per_atom": 79, "magnetic_order": "ferromagnetic", "kind_of_order_is_decided_in_this_method": false}, "notes_on_the_results": {"notes": ["Every transition is moved up by 1.49 eV, which makes the least direct gap 4.26 eV, as in HSE06. The band gap in HSE06 is 3.36 eV, and without a phonon or the flip of a spin nothing is absorbed between the two.", "The transition across r²SCAN+rVV10's least direct gap, at a point near k = (0.36, −0.19, 0.36), is forbidden or nearly so: its Kane energy 2|p|²/m is under 0.01 eV. No transition at that point up to 3.0 eV higher has a mean Kane energy of 1 eV.", "The polarisations' onsets lie close together: their spread, from where one reaches 1 per μm to where all do, is 0.06 eV.", "Up to 11 eV, the mean ε₂, smoothed by 0.1 eV, has 5 peaks, of which the lowest in energy and the most prominent are 0.51 at 4.6 eV, 1.4 at 5.9 eV, 1.9 at 8.0 eV and 1.8 at 8.8 eV.", "The remaining notes are on the crystal's structure and ground state.", "The magnetic order is undecided, since the lowest states are too close to rank with confidence."]}, "run_times": {"this_property": ["HSE06 single point with band energies (11 atoms, 48 k-points, bands at 4 k-points, spin-polarised): 30 s on 16 vCPUs (AMD EPYC).", "r²SCAN+rVV10 single point with independent-particle optics (11 atoms, 288 k-points, 80 bands, k·p interpolation between the k-points, spin-polarised): 23 s on 16 vCPUs (AMD EPYC).", "r²SCAN+rVV10 single point with independent-particle optics (11 atoms, 288 k-points, 1 k-point for the optics, 23 empty bands, spin-polarised): 21 s on 16 vCPUs (AMD EPYC).", "Together these used 20 vCPU-minutes."]}}